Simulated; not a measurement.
{"material": "VSb₂ on Ge(110)", "family": "metallic compounds on silicon and germanium", "design": {"semiconductor": "Ge", "face": "(110)", "contact": "VSb2"}, "name": "VSb₂ on Ge(110)", "semiconductor": "Ge", "semiconductor_face": "(110)", "contact": "VSb2", "contact_structure": "relaxed from COD 8100157", "contact_space_group": "I4/mcm", "spin": "none, so any magnetic order is left out", "terminating_element": null, "segregated_element": null, "method": "Periodic cells of alternating semiconductor and contact, each with two interfaces and its own orientation of the contact, which takes the strain. The learned potential PET-MAD chose each cell's endings and arrangement. Our DFT code then relaxed all but the semiconductor's middle in r²SCAN (PAW, 480 eV). A barrier joins r²SCAN's Fermi level to the bulk's HSE06 band edges through the electrostatic potential in that middle, with spin–orbit coupling in the valence edge. It and the interface energy are means of the cell's two interfaces. The interface energy is against the bulk semiconductor and the strained contact, whose strain energy is the learned potential's, at the chemical potentials given, which are in the middle of any range that is left free, and against the pure element for any added atoms. That with no reservoir has each cell at the potentials that favour it least, of those that the two crystals allow. A relaxation has settled once its forces are under 0.12 eV/Å and the next step promises under 0.03 eV, or once they are under 0.35 eV/Å and two steps have gained under 0.03 eV.", "check_against_measurements": {"summary": "This method failed its comparison with measurements on such contacts. Against published barriers of 12 compound contacts on Si and Ge, half of them sputtered nitrides and most with one reading, it was 0.30 eV off (root mean square). The difference between two contacts was 0.36 eV off, which is worse than the 0.26 eV of predicting none, and had the right sign in only 7 of 18 pairs that differ by 0.2 eV or more. Three of the nitrides, including the worst miss, had an amorphous layer at the interface, which the calculation lacks, but it fails without them too. SiGe and interface energies are unchecked. So these values are this method's, and aren't known to be a real contact's.", "properties": {}}, "known_limit": "In the comparison with measurements, six of the seven contacts on Ge whose electron barriers were calculated under 0.35 eV measure 0.49 to 0.60 eV. So a low calculated electron barrier on Ge, or a high one for holes, is probably not a real contact's.", "notes": ["every interface is clean and at 0 K; the search lets the outer 3 to 4 Å of each crystal mix, which for a reactive metal can take up most or all of the contact, as that may be only 11 Å thick", "the search is short and can miss the lowest arrangement, and the barriers have no image lowering or band bending", "the k-mesh is shifted to leave out the zone's centre, so states at a band's very edge aren't sampled; a negative barrier means that the Fermi level lies in the band, and its size is rough", "VASP supplied the band edges' small steps from the k-mesh to the true extrema, and the spin–orbit shift"], "electron_barrier_eV": 0.47, "hole_barrier_eV": 0.19, "hse06_band_gap_eV": 0.65, "interface_energy_J_per_m2": 0.92, "interface_energy_with_no_reservoir_J_per_m2": 0.93, "values_are": "means over the cells", "cells_without_a_result": 0, "barrier_standard_error_eV": 0.07, "barrier_standard_error_is": "from the 0.14 eV by which such a contact's cells usually scatter", "chemical_potentials_against_the_elements_eV": {"Ge": 0.0, "V": -0.09, "Sb": -0.04}, "cells": [{"contact_face": "(100)", "contact_strains_percent": [1.8, 1.8], "area_angstrom2": 113.9, "formula": "Ge130Sb56V26", "electron_barrier_eV": 0.53, "hole_barrier_eV": 0.13, "interface_energy_J_per_m2": 1.05, "k_mesh": [6, 2, 1], "largest_force_eV_per_angstrom": 0.081, "relaxation_settled": true, "thickest_mixed_layer_angstrom": 0.0, "contact_atoms": 82, "contact_atoms_over_3.6_angstrom_from_the_semiconductors": 60, "structure_from_the_learned_potential": {"lattice_angstrom": [[0.0, 5.676, 0.0], [-20.067, 0.0, 0.0], [-6.449, 0.164, 42.353]], "species": ["Sb", "Sb", "Sb", "Sb", "Sb", "Sb", "V", "V", "V", "V", "V", "V", "Sb", "Sb", "Sb", "Sb", "V", "Sb", "Sb", "Sb", "Sb", "Sb", "Sb", "Ge", "Ge", "Ge", "Ge", "Ge", "Ge", "Ge", "Ge", "Ge", "Ge", "Ge", "Ge", "Ge", "Ge", "Ge", "Ge", "Ge", "Ge", "Ge", "Ge", "Ge", "Ge", "Ge", "Ge", "Ge", "Ge", "Ge", "Ge", "Ge", "Ge", "Ge", "Ge", "Ge", "Ge", "Ge", "Ge", "Ge", "Ge", "Ge", "Ge", "Ge", "Ge", "Ge", "Ge", "Ge", "Ge", "Ge", "Ge", "Ge", "Ge", "Ge", "Ge", "Ge", "Ge", "Ge", "Ge", "Ge", "Ge", "Ge", "Ge", "Ge", "Ge", "Ge", "Ge", "Ge", "Ge", "Ge", "Ge", "Ge", "Ge", "Ge", "Ge", "Ge", "Ge", "Ge", "Ge", "Ge", "Ge", "Ge", "Ge", "Ge", "Ge", "Ge", "Ge", "Ge", "Ge", "Ge", "Ge", "Ge", "Ge", "Ge", "Ge", "Ge", "Ge", "Ge", "Ge", "Ge", "Ge", "Ge", "Ge", "Ge", "Ge", "Ge", "Ge", "Ge", "Ge", "Ge", "Ge", "Ge", "Ge", "Ge", "Ge", "Ge", "Ge", "Ge", "Ge", "Ge", "Ge", "Ge", "Ge", "Ge", "Ge", "Ge", "Ge", "Ge", "Ge", "Ge", "Ge", "Ge", "Ge", "Sb", "Sb", "Sb", "Sb", "Sb", "Sb", "V", "Sb", "Sb", "Sb", "Sb", "V", "V", "V", "V", "V", "V", "Sb", "Sb", "Sb", "Sb", "Sb", "Sb", "Sb", "Sb", "Sb", "Sb", "Sb", "Sb", "V", "V", "V", "V", "V", "V", "Sb", "Sb", "Sb", "Sb", "Sb", "Sb", "Sb", "Sb", "Sb", "Sb", "Sb", "Sb", "V", "V", "V", "V", "V", "V", "Sb", "Sb", "Sb", "Sb", "Sb", "Sb"], "cartesian_positions_angstrom": [[-5.775, 2.118, -17.489], [-17.173, 4.876, -17.317], [-3.778, 4.94, -17.463], [-12.458, 2.014, -17.191], [-10.388, 4.9, -17.25], [-19.348, 2.086, -17.13], [-1.565, 0.558, -16.445], [-1.596, 3.613, -16.428], [-14.655, 0.386, -16.323], [-7.973, 0.814, -16.404], [-8.064, 3.471, -16.351], [-14.89, 3.516, -16.242], [-5.855, 4.905, -15.293], [-17.308, 2.421, -14.956], [-12.596, 4.71, -15.132], [-10.118, 2.134, -15.016], [-3.056, 4.908, -14.92], [-0.114, 4.975, -14.656], [-2.846, 2.041, -14.58], [-6.308, 2.075, -14.457], [-16.412, 5.31, -14.321], [-14.236, 1.905, -14.167], [-8.906, 5.128, -14.234], [-3.872, 4.459, -12.315], [-17.972, 2.792, -12.154], [-11.987, 4.375, -12.257], [-10.053, 2.768, -12.167], [-20.076, 4.112, -12.133], [-2.078, 2.775, -12.057], [-5.917, 3.026, -11.95], [-8.053, 4.217, -11.876], [-16.04, 4.295, -11.851], [-13.972, 2.98, -11.793], [-20.076, 5.622, -10.135], [-4.004, 5.638, -10.129], [-18.099, 1.42, -10.09], [-10.086, 1.451, -10.073], [-12.017, 5.63, -10.092], [-2.015, 1.368, -10.058], [-5.979, 1.437, -10.063], [-8.049, 0.096, -10.004], [-16.076, 5.746, -9.927], [-14.01, 1.381, -9.956], [-18.092, 2.826, -8.05], [-2.003, 2.816, -8.054], [-4.002, 4.266, -8.066], [-10.03, 2.843, -8.039], [-0.011, 4.27, -8.059], [-8.017, 4.276, -8.039], [-12.024, 4.269, -8.036], [-6.004, 2.841, -8.035], [-14.028, 2.85, -8.001], [-16.068, 4.237, -8.002], [-14.047, 1.419, -6.02], [-10.033, 1.419, -6.02], [-6.02, 1.419, -6.02], [-2.007, 1.419, -6.02], [-18.06, 1.419, -6.02], [-12.04, 0.0, -6.02], [-8.027, 0.0, -6.02], [-4.013, 0.0, -6.02], [0.0, 0.0, -6.02], [-16.053, 0.0, -6.02], [-12.04, 4.257, -4.013], [-8.027, 4.257, -4.013], [-4.013, 4.257, -4.013], [0.0, 4.257, -4.013], [-16.053, 4.257, -4.013], [-10.033, 2.838, -4.013], [-6.02, 2.838, -4.013], [-2.007, 2.838, -4.013], [-18.06, 2.838, -4.013], [-14.047, 2.838, -4.013], [-10.033, 1.419, -2.007], [-6.02, 1.419, -2.007], [-2.007, 1.419, -2.007], [-18.06, 1.419, -2.007], [-14.047, 1.419, -2.007], [-8.027, 0.0, -2.007], [-4.013, 0.0, -2.007], [0.0, 0.0, -2.007], [-16.053, 0.0, -2.007], [-12.04, 0.0, -2.007], [-8.027, 4.257, 0.0], [-4.013, 4.257, 0.0], [0.0, 4.257, 0.0], [-16.053, 4.257, 0.0], [-12.04, 4.257, 0.0], [-6.02, 2.838, 0.0], [-2.007, 2.838, 0.0], [-18.06, 2.838, 0.0], [-14.047, 2.838, 0.0], [-10.033, 2.838, 0.0], [-6.02, 1.419, 2.007], [-2.007, 1.419, 2.007], [-18.06, 1.419, 2.007], [-14.047, 1.419, 2.007], [-10.033, 1.419, 2.007], [-4.013, 0.0, 2.007], [0.0, 0.0, 2.007], [-16.053, 0.0, 2.007], [-12.04, 0.0, 2.007], [-8.027, 0.0, 2.007], [-4.013, 4.257, 4.013], [0.0, 4.257, 4.013], [-16.053, 4.257, 4.013], [-12.04, 4.257, 4.013], [-8.027, 4.257, 4.013], [-2.007, 2.838, 4.013], [-18.06, 2.838, 4.013], [-14.047, 2.838, 4.013], [-10.033, 2.838, 4.013], [-6.02, 2.838, 4.013], [-2.007, 1.419, 6.02], [-18.06, 1.419, 6.02], [-14.047, 1.419, 6.02], [-10.033, 1.419, 6.02], [-6.02, 1.419, 6.02], [0.0, 0.0, 6.02], [-16.053, 0.0, 6.02], [-12.04, 0.0, 6.02], [-8.027, 0.0, 6.02], [-4.013, 0.0, 6.02], [-12.058, 4.246, 8.001], [-10.019, 2.856, 8.003], [-0.014, 4.254, 8.037], [-16.059, 4.251, 8.04], [-14.063, 2.828, 8.035], [-4.016, 4.277, 8.054], [-18.07, 2.817, 8.039], [-6.01, 2.825, 8.059], [-7.996, 4.268, 8.049], [-2.016, 2.828, 8.068], [-12.076, 0.042, 9.952], [-10.008, 1.35, 9.932], [-18.036, 1.324, 10.008], [-0.039, 5.656, 10.066], [-4.009, 0.053, 10.055], [-16.001, 5.643, 10.074], [-14.071, 1.465, 10.09], [-7.986, -0.001, 10.088], [-2.015, 1.453, 10.132], [-6.013, 1.475, 10.137], [-12.124, 4.113, 11.784], [-10.046, 2.819, 11.846], [-18.037, 2.88, 11.879], [-0.109, 4.068, 11.956], [-3.949, 4.32, 12.049], [-6.015, 2.983, 12.137], [-16.026, 4.314, 12.167], [-14.098, 2.706, 12.262], [-8.11, 4.315, 12.164], [-2.16, 2.636, 12.316], [-17.169, 1.957, 14.226], [-11.848, 5.185, 14.159], [-9.67, 1.824, 14.313], [-19.81, 4.979, 14.481], [-3.172, 5.037, 14.568], [-5.89, 2.102, 14.654], [-2.942, 2.165, 14.921], [-15.961, 4.945, 15.008], [-13.463, 2.368, 15.142], [-8.791, 4.711, 14.965], [-0.141, 2.151, 15.287], [-11.184, 3.569, 16.236], [-11.403, 0.994, 16.324], [-18.006, 3.598, 16.356], [-18.095, 0.572, 16.399], [-4.41, 3.464, 16.424], [-4.438, 0.842, 16.44], [-6.723, 4.985, 17.126], [-15.684, 2.166, 17.247], [-2.22, 2.137, 17.456], [-13.602, 5.051, 17.183], [-8.896, 2.199, 17.312], [-0.212, 4.949, 17.502], [-5.64, 2.176, 18.552], [-18.966, 2.144, 18.572], [-12.36, 2.301, 18.491], [-3.445, 5.001, 18.563], [-16.887, 4.995, 18.536], [-10.198, 5.109, 18.365], [-7.883, 3.701, 19.486], [-1.178, 3.497, 19.659], [-14.609, 3.672, 19.514], [-7.876, 0.704, 19.49], [-1.19, 0.776, 19.66], [-14.618, 0.786, 19.512], [-3.528, 2.169, 20.648], [-16.867, 2.175, 20.57], [-10.202, 2.264, 20.487], [-5.556, 5.023, 20.592], [-18.962, 4.994, 20.627], [-12.301, 5.101, 20.461], [-8.914, 5.068, 21.701], [-2.24, 4.971, 21.86], [-15.639, 5.057, 21.779], [-6.894, 2.214, 21.757], [-0.151, 2.13, 21.892], [-13.555, 2.238, 21.726], [-11.259, 0.777, 22.691], [-4.569, 0.853, 22.862], [-17.899, 0.766, 22.839], [-11.271, 3.722, 22.696], [-4.565, 3.53, 22.871], [-17.907, 3.547, 22.841], [-6.799, 5.063, 23.797], [-0.081, 4.931, 23.854], [-13.54, 5.09, 23.78], [-9.007, 2.237, 23.782], [-2.247, 2.123, 23.991], [-15.628, 2.235, 23.817]]}, "structure_relaxed_in_r2scan": {"lattice_angstrom": [[0.0, 5.676, 0.0], [-20.067, 0.0, 0.0], [-6.38, 0.247, 42.445]], "species": ["Sb", "Sb", "Sb", "Sb", "Sb", "Sb", "V", "V", "V", "V", "V", "V", "Sb", "Sb", "Sb", "Sb", "V", "Sb", "Sb", "Sb", "Sb", "Sb", "Sb", "Ge", "Ge", "Ge", "Ge", "Ge", "Ge", "Ge", "Ge", "Ge", "Ge", "Ge", "Ge", "Ge", "Ge", "Ge", "Ge", "Ge", "Ge", "Ge", "Ge", "Ge", "Ge", "Ge", "Ge", "Ge", "Ge", "Ge", "Ge", "Ge", "Ge", "Ge", "Ge", "Ge", "Ge", "Ge", "Ge", "Ge", "Ge", "Ge", "Ge", "Ge", "Ge", "Ge", "Ge", "Ge", "Ge", "Ge", "Ge", "Ge", "Ge", "Ge", "Ge", "Ge", "Ge", "Ge", "Ge", "Ge", "Ge", "Ge", "Ge", "Ge", "Ge", "Ge", "Ge", "Ge", "Ge", "Ge", "Ge", "Ge", "Ge", "Ge", "Ge", "Ge", "Ge", "Ge", "Ge", "Ge", "Ge", "Ge", "Ge", "Ge", "Ge", "Ge", "Ge", "Ge", "Ge", "Ge", "Ge", "Ge", "Ge", "Ge", "Ge", "Ge", "Ge", "Ge", "Ge", "Ge", "Ge", "Ge", "Ge", "Ge", "Ge", "Ge", "Ge", "Ge", "Ge", "Ge", "Ge", "Ge", "Ge", "Ge", "Ge", "Ge", "Ge", "Ge", "Ge", "Ge", "Ge", "Ge", "Ge", "Ge", "Ge", "Ge", "Ge", "Ge", "Ge", "Ge", "Ge", "Ge", "Ge", "Sb", "Sb", "Sb", "Sb", "Sb", "Sb", "V", "Sb", "Sb", "Sb", "Sb", "V", "V", "V", "V", "V", "V", "Sb", "Sb", "Sb", "Sb", "Sb", "Sb", "Sb", "Sb", "Sb", "Sb", "Sb", "Sb", "V", "V", "V", "V", "V", "V", "Sb", "Sb", "Sb", "Sb", "Sb", "Sb", "Sb", "Sb", "Sb", "Sb", "Sb", "Sb", "V", "V", "V", "V", "V", "V", "Sb", "Sb", "Sb", "Sb", "Sb", "Sb"], "cartesian_positions_angstrom": [[-5.788, 2.074, -17.418], [-17.28, 4.824, -17.314], [-3.853, 4.894, -17.387], [-12.407, 1.945, -17.186], [-10.439, 4.886, -17.238], [-19.248, 2.064, -17.138], [-1.604, 0.524, -16.416], [-1.608, 3.579, -16.393], [-14.668, 0.323, -16.351], [-8.049, 0.727, -16.406], [-8.078, 3.556, -16.401], [-14.74, 3.42, -16.334], [-5.953, 4.954, -15.161], [-17.349, 2.259, -14.569], [-12.653, 4.696, -15.083], [-10.094, 2.215, -14.95], [-3.015, 4.912, -14.908], [-0.186, 4.934, -14.599], [-2.759, 2.019, -14.476], [-6.171, 2.133, -14.487], [-16.554, 5.111, -14.42], [-14.45, 1.877, -14.149], [-9.086, 5.155, -14.176], [-3.848, 4.484, -12.285], [-17.993, 2.879, -11.987], [-11.982, 4.336, -12.243], [-10.007, 2.754, -12.124], [-20.118, 4.129, -12.05], [-2.101, 2.777, -11.976], [-5.892, 3.05, -11.931], [-8.029, 4.231, -11.894], [-16.023, 4.339, -11.869], [-13.983, 2.978, -11.782], [-20.088, 5.635, -10.078], [-4.018, 5.633, -10.092], [-18.096, 1.398, -10.04], [-10.078, 1.431, -10.047], [-12.023, 5.625, -10.088], [-2.026, 1.359, -10.003], [-5.98, 1.441, -10.06], [-8.038, 0.089, -10.009], [-16.059, 5.75, -9.925], [-14.006, 1.383, -9.953], [-18.081, 2.832, -8.034], [-2.01, 2.83, -8.033], [-4.019, 4.261, -8.046], [-10.033, 2.848, -8.033], [-0.008, 4.252, -8.037], [-8.018, 4.273, -8.039], [-12.025, 4.265, -8.032], [-6.014, 2.84, -8.032], [-14.022, 2.852, -7.999], [-16.058, 4.234, -8.007], [-14.047, 1.419, -6.02], [-10.033, 1.419, -6.02], [-6.02, 1.419, -6.02], [-2.007, 1.419, -6.02], [-18.06, 1.419, -6.02], [-12.04, 0.0, -6.02], [-8.027, 0.0, -6.02], [-4.013, 0.0, -6.02], [0.0, 0.0, -6.02], [-16.053, 0.0, -6.02], [-12.04, 4.257, -4.013], [-8.027, 4.257, -4.013], [-4.013, 4.257, -4.013], [0.0, 4.257, -4.013], [-16.053, 4.257, -4.013], [-10.033, 2.838, -4.013], [-6.02, 2.838, -4.013], [-2.007, 2.838, -4.013], [-18.06, 2.838, -4.013], [-14.047, 2.838, -4.013], [-10.033, 1.419, -2.007], [-6.02, 1.419, -2.007], [-2.007, 1.419, -2.007], [-18.06, 1.419, -2.007], [-14.047, 1.419, -2.007], [-8.027, 0.0, -2.007], [-4.013, 0.0, -2.007], [0.0, 0.0, -2.007], [-16.053, 0.0, -2.007], [-12.04, 0.0, -2.007], [-8.027, 4.257, 0.0], [-4.013, 4.257, 0.0], [0.0, 4.257, 0.0], [-16.053, 4.257, 0.0], [-12.04, 4.257, 0.0], [-6.02, 2.838, 0.0], [-2.007, 2.838, 0.0], [-18.06, 2.838, 0.0], [-14.047, 2.838, 0.0], [-10.033, 2.838, 0.0], [-6.02, 1.419, 2.007], [-2.007, 1.419, 2.007], [-18.06, 1.419, 2.007], [-14.047, 1.419, 2.007], [-10.033, 1.419, 2.007], [-4.013, 0.0, 2.007], [0.0, 0.0, 2.007], [-16.053, 0.0, 2.007], [-12.04, 0.0, 2.007], [-8.027, 0.0, 2.007], [-4.013, 4.257, 4.013], [0.0, 4.257, 4.013], [-16.053, 4.257, 4.013], [-12.04, 4.257, 4.013], [-8.027, 4.257, 4.013], [-2.007, 2.838, 4.013], [-18.06, 2.838, 4.013], [-14.047, 2.838, 4.013], [-10.033, 2.838, 4.013], [-6.02, 2.838, 4.013], [-2.007, 1.419, 6.02], [-18.06, 1.419, 6.02], [-14.047, 1.419, 6.02], [-10.033, 1.419, 6.02], [-6.02, 1.419, 6.02], [0.0, 0.0, 6.02], [-16.053, 0.0, 6.02], [-12.04, 0.0, 6.02], [-8.027, 0.0, 6.02], [-4.013, 0.0, 6.02], [-12.066, 4.239, 7.997], [-10.029, 2.858, 8.008], [-0.008, 4.251, 8.031], [-16.056, 4.243, 8.031], [-14.064, 2.828, 8.031], [-4.012, 4.263, 8.033], [-18.071, 2.819, 8.041], [-6.015, 2.84, 8.04], [-8.007, 4.262, 8.037], [-2.004, 2.832, 8.048], [-12.084, 0.033, 9.948], [-10.031, 1.34, 9.924], [-18.05, 1.326, 10.01], [-0.04, 5.65, 10.059], [-3.999, 0.057, 10.004], [-16.012, 5.657, 10.048], [-14.067, 1.463, 10.083], [-7.996, 0.014, 10.052], [-2.003, 1.456, 10.091], [-6.006, 1.456, 10.082], [-12.111, 4.109, 11.772], [-10.072, 2.749, 11.868], [-18.058, 2.859, 11.896], [-0.13, 4.041, 11.933], [-3.926, 4.311, 11.976], [-5.976, 2.963, 12.055], [-16.08, 4.336, 12.126], [-14.11, 2.748, 12.236], [-8.107, 4.21, 12.006], [-2.175, 2.608, 12.283], [-16.995, 1.928, 14.173], [-11.667, 5.208, 14.143], [-9.536, 1.963, 14.411], [-19.912, 4.953, 14.492], [-3.261, 5.062, 14.474], [-5.833, 2.144, 14.598], [-3.0, 2.171, 14.903], [-15.986, 4.868, 14.952], [-13.43, 2.384, 15.077], [-8.764, 4.812, 14.603], [-0.061, 2.128, 15.156], [-11.335, 3.661, 16.321], [-11.408, 1.077, 16.345], [-18.002, 3.522, 16.4], [-18.031, 0.677, 16.403], [-4.407, 3.497, 16.389], [-4.414, 0.876, 16.413], [-6.834, 5.019, 17.13], [-15.638, 2.194, 17.239], [-2.162, 2.178, 17.382], [-13.674, 5.132, 17.187], [-8.802, 2.237, 17.31], [-0.223, 4.998, 17.419], [-5.622, 2.214, 18.542], [-18.962, 2.174, 18.638], [-12.314, 2.346, 18.541], [-3.455, 5.035, 18.554], [-16.888, 5.015, 18.516], [-10.181, 5.169, 18.342], [-7.847, 3.698, 19.548], [-1.166, 3.585, 19.676], [-14.583, 3.739, 19.558], [-7.856, 0.796, 19.549], [-1.166, 0.775, 19.685], [-14.574, 0.871, 19.559], [-3.57, 2.201, 20.685], [-16.871, 2.205, 20.627], [-10.214, 2.313, 20.572], [-5.527, 5.052, 20.599], [-18.911, 5.016, 20.643], [-12.216, 5.143, 20.507], [-8.828, 5.111, 21.756], [-2.183, 4.999, 21.867], [-15.591, 5.109, 21.817], [-6.872, 2.261, 21.84], [-0.182, 2.17, 21.933], [-13.55, 2.297, 21.802], [-11.232, 0.86, 22.753], [-4.54, 0.843, 22.894], [-17.89, 0.77, 22.882], [-11.23, 3.73, 22.762], [-4.55, 3.619, 22.884], [-17.878, 3.57, 22.884], [-6.774, 5.102, 23.899], [-0.08, 4.973, 23.895], [-13.498, 5.142, 23.805], [-8.942, 2.283, 23.887], [-2.217, 2.146, 24.102], [-15.573, 2.303, 23.928]]}}, {"contact_face": "(310)", "contact_strains_percent": [1.8, -3.4], "area_angstrom2": 113.9, "formula": "Ge130Sb48V22", "electron_barrier_eV": 0.32, "hole_barrier_eV": 0.33, "interface_energy_J_per_m2": 1.01, "k_mesh": [6, 2, 1], "largest_force_eV_per_angstrom": 0.085, "relaxation_settled": true, "thickest_mixed_layer_angstrom": 0.0, "contact_atoms": 70, "contact_atoms_over_3.6_angstrom_from_the_semiconductors": 48, "structure_from_the_learned_potential": {"lattice_angstrom": [[0.0, 5.676, 0.0], [-20.067, 0.0, 0.0], [7.82, 2.539, 39.427]], "species": ["Sb", "Sb", "Sb", "Sb", "V", "V", "V", "V", "Sb", "Sb", "Sb", "Sb", "Sb", "Sb", "Sb", "V", "Sb", "V", "Sb", "Sb", "Sb", "Sb", "Ge", "Ge", "Ge", "Ge", "Ge", "Ge", "Ge", "Ge", "Ge", "Ge", "Ge", "Ge", "Ge", "Ge", "Ge", "Ge", "Ge", "Ge", "Ge", "Ge", "Ge", "Ge", "Ge", "Ge", "Ge", "Ge", "Ge", "Ge", "Ge", "Ge", "Ge", "Ge", "Ge", "Ge", "Ge", "Ge", "Ge", "Ge", "Ge", "Ge", "Ge", "Ge", "Ge", "Ge", "Ge", "Ge", "Ge", "Ge", "Ge", "Ge", "Ge", "Ge", "Ge", "Ge", "Ge", "Ge", "Ge", "Ge", "Ge", "Ge", "Ge", "Ge", "Ge", "Ge", "Ge", "Ge", "Ge", "Ge", "Ge", "Ge", "Ge", "Ge", "Ge", "Ge", "Ge", "Ge", "Ge", "Ge", "Ge", "Ge", "Ge", "Ge", "Ge", "Ge", "Ge", "Ge", "Ge", "Ge", "Ge", "Ge", "Ge", "Ge", "Ge", "Ge", "Ge", "Ge", "Ge", "Ge", "Ge", "Ge", "Ge", "Ge", "Ge", "Ge", "Ge", "Ge", "Ge", "Ge", "Ge", "Ge", "Ge", "Ge", "Ge", "Ge", "Ge", "Ge", "Ge", "Ge", "Ge", "Ge", "Ge", "Ge", "Ge", "Ge", "Ge", "Ge", "Ge", "Ge", "Ge", "Ge", "Sb", "Sb", "Sb", "Sb", "V", "V", "Sb", "Sb", "V", "V", "Sb", "Sb", "Sb", "Sb", "Sb", "Sb", "V", "V", "V", "V", "Sb", "Sb", "Sb", "Sb", "Sb", "Sb", "Sb", "Sb", "V", "V", "V", "V", "Sb", "Sb", "Sb", "Sb", "Sb", "Sb", "Sb", "Sb", "V", "V", "V", "V", "Sb", "Sb", "Sb", "Sb"], "cartesian_positions_angstrom": [[-3.502, 2.318, -17.006], [-13.607, 5.348, -16.84], [-0.399, 2.333, -17.105], [-10.264, 5.34, -16.996], [-5.982, 0.937, -16.733], [-16.017, 4.008, -16.712], [-5.981, 3.917, -16.659], [-16.004, 0.962, -16.785], [-1.622, 5.029, -16.388], [-18.421, 5.113, -16.434], [-8.288, 2.57, -16.305], [-11.835, 2.632, -16.149], [-14.569, 2.497, -15.028], [-18.417, 1.88, -14.332], [-4.184, 5.024, -14.913], [-9.984, 1.301, -14.696], [-7.695, 5.49, -14.521], [-9.991, 3.93, -14.512], [-5.148, 2.149, -14.426], [-16.317, 5.46, -14.291], [-0.942, 0.826, -13.605], [-12.196, 5.634, -14.119], [-1.89, 2.832, -11.966], [-9.996, 2.341, -12.435], [-8.125, 4.108, -12.237], [-0.096, 4.512, -11.927], [-14.079, 2.724, -12.264], [-18.12, 3.069, -11.973], [-3.975, 4.262, -12.131], [-11.93, 3.953, -12.128], [-6.029, 2.854, -12.006], [-15.983, 4.271, -11.909], [-2.018, 1.503, -9.91], [-8.062, 5.567, -10.177], [-10.026, 1.358, -10.147], [-18.093, 1.52, -10.024], [-0.022, 0.099, -9.868], [-6.037, 1.324, -10.092], [-13.993, 1.377, -10.157], [-11.999, 5.549, -10.157], [-3.963, 0.008, -10.085], [-16.064, 0.099, -9.997], [-10.034, 2.794, -8.09], [-14.01, 2.803, -8.092], [-6.044, 2.792, -8.075], [-4.057, 4.278, -8.05], [-18.033, 2.872, -7.994], [0.011, 4.255, -7.972], [-2.037, 2.908, -7.949], [-8.041, 4.243, -8.074], [-12.02, 4.251, -8.054], [-16.015, 4.27, -8.037], [-14.047, 1.419, -6.02], [-10.033, 1.419, -6.02], [-6.02, 1.419, -6.02], [-2.007, 1.419, -6.02], [-18.06, 1.419, -6.02], [-12.04, 0.0, -6.02], [-8.027, 0.0, -6.02], [-4.013, 0.0, -6.02], [0.0, 0.0, -6.02], [-16.053, 0.0, -6.02], [-12.04, 4.257, -4.013], [-8.027, 4.257, -4.013], [-4.013, 4.257, -4.013], [0.0, 4.257, -4.013], [-16.053, 4.257, -4.013], [-10.033, 2.838, -4.013], [-6.02, 2.838, -4.013], [-2.007, 2.838, -4.013], [-18.06, 2.838, -4.013], [-14.047, 2.838, -4.013], [-10.033, 1.419, -2.007], [-6.02, 1.419, -2.007], [-2.007, 1.419, -2.007], [-18.06, 1.419, -2.007], [-14.047, 1.419, -2.007], [-8.027, 0.0, -2.007], [-4.013, 0.0, -2.007], [0.0, 0.0, -2.007], [-16.053, 0.0, -2.007], [-12.04, 0.0, -2.007], [-8.027, 4.257, 0.0], [-4.013, 4.257, 0.0], [0.0, 4.257, 0.0], [-16.053, 4.257, 0.0], [-12.04, 4.257, 0.0], [-6.02, 2.838, 0.0], [-2.007, 2.838, 0.0], [-18.06, 2.838, 0.0], [-14.047, 2.838, 0.0], [-10.033, 2.838, 0.0], [-6.02, 1.419, 2.007], [-2.007, 1.419, 2.007], [-18.06, 1.419, 2.007], [-14.047, 1.419, 2.007], [-10.033, 1.419, 2.007], [-4.013, 0.0, 2.007], [0.0, 0.0, 2.007], [-16.053, 0.0, 2.007], [-12.04, 0.0, 2.007], [-8.027, 0.0, 2.007], [-4.013, 4.257, 4.013], [0.0, 4.257, 4.013], [-16.053, 4.257, 4.013], [-12.04, 4.257, 4.013], [-8.027, 4.257, 4.013], [-2.007, 2.838, 4.013], [-18.06, 2.838, 4.013], [-14.047, 2.838, 4.013], [-10.033, 2.838, 4.013], [-6.02, 2.838, 4.013], [-2.007, 1.419, 6.02], [-18.06, 1.419, 6.02], [-14.047, 1.419, 6.02], [-10.033, 1.419, 6.02], [-6.02, 1.419, 6.02], [0.0, 0.0, 6.02], [-16.053, 0.0, 6.02], [-12.04, 0.0, 6.02], [-8.027, 0.0, 6.02], [-4.013, 0.0, 6.02], [-0.013, 4.203, 7.998], [-10.041, 2.892, 7.993], [-16.053, 4.254, 8.028], [-3.999, 4.236, 8.035], [-6.015, 2.839, 8.03], [-14.036, 2.86, 8.029], [-12.043, 4.3, 8.047], [-8.032, 4.301, 8.069], [-2.012, 2.788, 8.056], [-18.07, 2.792, 8.072], [-16.017, 0.058, 9.996], [-5.978, 1.356, 9.999], [-0.064, 5.495, 10.063], [-10.085, 1.598, 10.053], [-8.081, 0.148, 10.045], [-18.124, 1.263, 10.047], [-12.043, 0.113, 10.032], [-2.016, 1.314, 10.06], [-3.981, 5.558, 10.11], [-14.016, 1.531, 10.095], [-16.036, 4.155, 11.84], [-6.006, 2.928, 11.85], [-10.11, 3.222, 11.96], [-0.089, 3.871, 11.972], [-7.961, 4.443, 12.059], [-18.002, 2.653, 12.05], [-3.855, 4.044, 12.112], [-13.88, 3.041, 12.091], [-12.017, 4.84, 12.284], [-1.992, 2.249, 12.329], [-20.026, 5.416, 14.068], [-9.956, 1.655, 14.034], [-16.705, 5.014, 14.219], [-6.604, 2.085, 14.259], [-12.187, 3.284, 14.34], [-2.179, 3.781, 14.41], [-4.374, 5.432, 14.344], [-14.407, 1.626, 14.294], [-12.141, 0.242, 14.513], [-2.121, 1.173, 14.575], [-7.81, 4.811, 14.837], [-17.896, 2.278, 14.825], [-3.844, 2.358, 16.197], [-13.883, 4.707, 16.103], [-0.403, 2.472, 16.11], [-10.412, 4.615, 16.041], [-16.276, 0.777, 16.444], [-6.21, 0.636, 16.503], [-16.286, 3.608, 16.531], [-6.217, 3.493, 16.58], [-11.968, 1.943, 16.817], [-1.955, 5.132, 16.902], [-8.622, 1.936, 16.799], [-18.685, 5.144, 16.816], [-14.502, 2.037, 18.077], [-4.46, 5.043, 18.215], [-17.9, 2.166, 18.324], [-7.838, 4.918, 18.34], [-20.277, 0.784, 18.65], [-10.21, 3.443, 18.532], [-20.261, 3.66, 18.619], [-10.225, 0.576, 18.578], [-12.608, 4.832, 18.767], [-2.576, 2.234, 18.861], [-16.004, 4.947, 18.926], [-5.939, 2.123, 18.994], [-18.494, 4.987, 20.319], [-8.49, 2.124, 20.253], [-1.812, 5.046, 20.491], [-11.836, 2.058, 20.333], [-4.198, 3.609, 20.71], [-14.257, 0.642, 20.481], [-4.205, 0.784, 20.724], [-14.244, 3.383, 20.536], [-16.603, 2.077, 20.93], [-6.573, 4.992, 20.96], [-20.016, 2.186, 21.091], [-9.999, 4.954, 21.147]]}, "structure_relaxed_in_r2scan": {"lattice_angstrom": [[0.0, 5.676, 0.0], [-20.067, 0.0, 0.0], [7.873, 2.577, 39.318]], "species": ["Sb", "Sb", "Sb", "Sb", "V", "V", "V", "V", "Sb", "Sb", "Sb", "Sb", "Sb", "Sb", "Sb", "V", "Sb", "V", "Sb", "Sb", "Sb", "Sb", "Ge", "Ge", "Ge", "Ge", "Ge", "Ge", "Ge", "Ge", "Ge", "Ge", "Ge", "Ge", "Ge", "Ge", "Ge", "Ge", "Ge", "Ge", "Ge", "Ge", "Ge", "Ge", "Ge", "Ge", "Ge", "Ge", "Ge", "Ge", "Ge", "Ge", "Ge", "Ge", "Ge", "Ge", "Ge", "Ge", "Ge", "Ge", "Ge", "Ge", "Ge", "Ge", "Ge", "Ge", "Ge", "Ge", "Ge", "Ge", "Ge", "Ge", "Ge", "Ge", "Ge", "Ge", "Ge", "Ge", "Ge", "Ge", "Ge", "Ge", "Ge", "Ge", "Ge", "Ge", "Ge", "Ge", "Ge", "Ge", "Ge", "Ge", "Ge", "Ge", "Ge", "Ge", "Ge", "Ge", "Ge", "Ge", "Ge", "Ge", "Ge", "Ge", "Ge", "Ge", "Ge", "Ge", "Ge", "Ge", "Ge", "Ge", "Ge", "Ge", "Ge", "Ge", "Ge", "Ge", "Ge", "Ge", "Ge", "Ge", "Ge", "Ge", "Ge", "Ge", "Ge", "Ge", "Ge", "Ge", "Ge", "Ge", "Ge", "Ge", "Ge", "Ge", "Ge", "Ge", "Ge", "Ge", "Ge", "Ge", "Ge", "Ge", "Ge", "Ge", "Ge", "Ge", "Ge", "Ge", "Ge", "Ge", "Sb", "Sb", "Sb", "Sb", "V", "V", "Sb", "Sb", "V", "V", "Sb", "Sb", "Sb", "Sb", "Sb", "Sb", "V", "V", "V", "V", "Sb", "Sb", "Sb", "Sb", "Sb", "Sb", "Sb", "Sb", "V", "V", "V", "V", "Sb", "Sb", "Sb", "Sb", "Sb", "Sb", "Sb", "Sb", "V", "V", "V", "V", "Sb", "Sb", "Sb", "Sb"], "cartesian_positions_angstrom": [[-3.502, 2.284, -16.961], [-13.653, 5.323, -16.696], [-0.456, 2.222, -17.039], [-10.281, 5.356, -16.895], [-6.048, 1.109, -16.666], [-16.076, 3.98, -16.59], [-6.029, 3.913, -16.598], [-16.051, 0.966, -16.668], [-1.706, 4.881, -16.378], [-18.487, 5.126, -16.42], [-8.356, 2.595, -16.118], [-11.859, 2.635, -15.952], [-14.595, 2.45, -14.887], [-18.377, 1.785, -14.326], [-4.197, 4.984, -14.711], [-10.015, 1.074, -14.566], [-7.616, 5.505, -14.453], [-10.032, 4.125, -14.386], [-4.985, 2.132, -14.329], [-16.407, 5.344, -14.21], [-0.995, 0.796, -13.606], [-12.316, 5.669, -13.974], [-1.882, 2.787, -11.957], [-9.95, 2.31, -12.414], [-8.12, 4.157, -12.172], [-0.111, 4.486, -11.957], [-14.076, 2.779, -12.17], [-18.12, 3.028, -11.969], [-4.004, 4.168, -12.021], [-11.882, 3.939, -12.044], [-6.078, 2.799, -11.998], [-16.001, 4.268, -11.832], [-2.001, 1.47, -9.912], [-8.056, 5.589, -10.117], [-10.019, 1.384, -10.099], [-18.118, 1.504, -10.007], [-0.024, 0.054, -9.888], [-6.035, 1.327, -10.055], [-14.015, 1.353, -10.119], [-11.993, 5.572, -10.13], [-3.963, 0.008, -10.06], [-16.089, 0.098, -9.948], [-10.037, 2.819, -8.064], [-14.012, 2.819, -8.085], [-6.036, 2.8, -8.06], [-4.048, 4.265, -8.039], [-18.047, 2.866, -7.99], [0.006, 4.247, -7.97], [-2.032, 2.887, -7.961], [-8.034, 4.236, -8.05], [-12.025, 4.258, -8.041], [-16.031, 4.255, -8.018], [-14.047, 1.419, -6.02], [-10.033, 1.419, -6.02], [-6.02, 1.419, -6.02], [-2.007, 1.419, -6.02], [-18.06, 1.419, -6.02], [-12.04, 0.0, -6.02], [-8.027, 0.0, -6.02], [-4.013, 0.0, -6.02], [0.0, 0.0, -6.02], [-16.053, 0.0, -6.02], [-12.04, 4.257, -4.013], [-8.027, 4.257, -4.013], [-4.013, 4.257, -4.013], [0.0, 4.257, -4.013], [-16.053, 4.257, -4.013], [-10.033, 2.838, -4.013], [-6.02, 2.838, -4.013], [-2.007, 2.838, -4.013], [-18.06, 2.838, -4.013], [-14.047, 2.838, -4.013], [-10.033, 1.419, -2.007], [-6.02, 1.419, -2.007], [-2.007, 1.419, -2.007], [-18.06, 1.419, -2.007], [-14.047, 1.419, -2.007], [-8.027, 0.0, -2.007], [-4.013, 0.0, -2.007], [0.0, 0.0, -2.007], [-16.053, 0.0, -2.007], [-12.04, 0.0, -2.007], [-8.027, 4.257, 0.0], [-4.013, 4.257, 0.0], [0.0, 4.257, 0.0], [-16.053, 4.257, 0.0], [-12.04, 4.257, 0.0], [-6.02, 2.838, 0.0], [-2.007, 2.838, 0.0], [-18.06, 2.838, 0.0], [-14.047, 2.838, 0.0], [-10.033, 2.838, 0.0], [-6.02, 1.419, 2.007], [-2.007, 1.419, 2.007], [-18.06, 1.419, 2.007], [-14.047, 1.419, 2.007], [-10.033, 1.419, 2.007], [-4.013, 0.0, 2.007], [0.0, 0.0, 2.007], [-16.053, 0.0, 2.007], [-12.04, 0.0, 2.007], [-8.027, 0.0, 2.007], [-4.013, 4.257, 4.013], [0.0, 4.257, 4.013], [-16.053, 4.257, 4.013], [-12.04, 4.257, 4.013], [-8.027, 4.257, 4.013], [-2.007, 2.838, 4.013], [-18.06, 2.838, 4.013], [-14.047, 2.838, 4.013], [-10.033, 2.838, 4.013], [-6.02, 2.838, 4.013], [-2.007, 1.419, 6.02], [-18.06, 1.419, 6.02], [-14.047, 1.419, 6.02], [-10.033, 1.419, 6.02], [-6.02, 1.419, 6.02], [0.0, 0.0, 6.02], [-16.053, 0.0, 6.02], [-12.04, 0.0, 6.02], [-8.027, 0.0, 6.02], [-4.013, 0.0, 6.02], [-0.005, 4.23, 8.004], [-10.028, 2.868, 7.996], [-16.055, 4.244, 8.016], [-3.996, 4.24, 8.018], [-6.008, 2.847, 8.018], [-14.038, 2.857, 8.01], [-12.033, 4.265, 8.022], [-8.027, 4.29, 8.065], [-2.001, 2.821, 8.038], [-18.073, 2.801, 8.067], [-16.024, 0.043, 9.975], [-5.975, 1.373, 9.98], [-0.076, 5.546, 10.061], [-10.094, 1.543, 10.042], [-8.065, 0.141, 10.041], [-18.114, 1.273, 10.043], [-12.046, 0.044, 10.007], [-2.015, 1.385, 10.046], [-3.969, 5.618, 10.046], [-14.017, 1.47, 10.024], [-15.962, 4.132, 11.797], [-5.913, 2.951, 11.807], [-10.14, 3.197, 11.886], [-0.115, 3.888, 11.908], [-7.948, 4.367, 12.003], [-17.996, 2.714, 12.008], [-3.813, 4.176, 12.061], [-13.847, 2.911, 12.027], [-12.054, 4.81, 12.287], [-2.03, 2.284, 12.352], [-19.951, 5.538, 13.94], [-9.863, 1.536, 13.892], [-16.691, 5.048, 14.131], [-6.614, 2.021, 14.148], [-12.147, 2.998, 14.235], [-2.143, 4.055, 14.357], [-4.448, 5.504, 14.271], [-14.489, 1.56, 14.208], [-12.154, 0.387, 14.419], [-2.143, 1.046, 14.515], [-7.797, 4.75, 14.75], [-17.895, 2.321, 14.755], [-3.825, 2.452, 16.043], [-13.834, 4.596, 15.91], [-0.435, 2.562, 15.967], [-10.434, 4.523, 15.871], [-16.299, 0.828, 16.449], [-6.228, 0.591, 16.533], [-16.278, 3.681, 16.483], [-6.229, 3.382, 16.554], [-11.974, 1.864, 16.72], [-1.971, 5.215, 16.858], [-8.646, 1.893, 16.708], [-18.725, 5.183, 16.739], [-14.476, 2.042, 18.014], [-4.459, 5.03, 18.194], [-17.884, 2.218, 18.295], [-7.834, 4.882, 18.308], [-20.283, 0.814, 18.626], [-10.2, 3.415, 18.456], [-20.278, 3.699, 18.574], [-10.217, 0.562, 18.53], [-12.602, 4.797, 18.608], [-2.583, 2.278, 18.769], [-16.012, 4.983, 18.84], [-5.932, 2.107, 18.969], [-18.48, 5.054, 20.276], [-8.476, 2.095, 20.24], [-1.82, 5.103, 20.528], [-11.805, 2.03, 20.247], [-4.186, 3.644, 20.726], [-14.22, 0.574, 20.386], [-4.2, 0.825, 20.756], [-14.208, 3.39, 20.445], [-16.593, 2.126, 20.926], [-6.609, 4.99, 20.948], [-20.001, 2.257, 21.076], [-10.048, 4.942, 21.08]]}}, {"contact_face": "(101)", "contact_strains_percent": [4.9, -4.0], "area_angstrom2": 113.9, "formula": "Ge130Sb57V28", "electron_barrier_eV": 0.55, "hole_barrier_eV": 0.1, "interface_energy_J_per_m2": 0.86, "rough_electron_barriers_at_the_semiconductors_upper_and_lower_faces_from_the_field_in_its_middle_eV": [0.49, 0.6], "k_mesh": [6, 2, 1], "largest_force_eV_per_angstrom": 0.048, "relaxation_settled": true, "thickest_mixed_layer_angstrom": 0.0, "contact_atoms": 85, "contact_atoms_over_3.6_angstrom_from_the_semiconductors": 60, "structure_from_the_learned_potential": {"lattice_angstrom": [[0.0, 5.676, 0.0], [-20.067, 0.0, 0.0], [1.301, -0.808, 41.993]], "species": ["Sb", "Sb", "Sb", "Sb", "V", "V", "V", "V", "Sb", "Sb", "Sb", "Sb", "Sb", "Sb", "V", "V", "V", "V", "Sb", "Sb", "Sb", "Sb", "Sb", "Sb", "Ge", "Ge", "Ge", "Ge", "Ge", "Ge", "Ge", "Ge", "Ge", "Ge", "Ge", "Ge", "Ge", "Ge", "Ge", "Ge", "Ge", "Ge", "Ge", "Ge", "Ge", "Ge", "Ge", "Ge", "Ge", "Ge", "Ge", "Ge", "Ge", "Ge", "Ge", "Ge", "Ge", "Ge", "Ge", "Ge", "Ge", "Ge", "Ge", "Ge", "Ge", "Ge", "Ge", "Ge", "Ge", "Ge", "Ge", "Ge", "Ge", "Ge", "Ge", "Ge", "Ge", "Ge", "Ge", "Ge", "Ge", "Ge", "Ge", "Ge", "Ge", "Ge", "Ge", "Ge", "Ge", "Ge", "Ge", "Ge", "Ge", "Ge", "Ge", "Ge", "Ge", "Ge", "Ge", "Ge", "Ge", "Ge", "Ge", "Ge", "Ge", "Ge", "Ge", "Ge", "Ge", "Ge", "Ge", "Ge", "Ge", "Ge", "Ge", "Ge", "Ge", "Ge", "Ge", "Ge", "Ge", "Ge", "Ge", "Ge", "Ge", "Ge", "Ge", "Ge", "Ge", "Ge", "Ge", "Ge", "Ge", "Ge", "Ge", "Ge", "Ge", "Ge", "Ge", "Ge", "Ge", "Ge", "Ge", "Ge", "Ge", "Ge", "Ge", "Ge", "Ge", "Ge", "Ge", "Ge", "Ge", "Ge", "Sb", "V", "Sb", "Sb", "Sb", "Sb", "Sb", "V", "V", "V", "Sb", "Sb", "Sb", "Sb", "Sb", "Sb", "Sb", "V", "V", "V", "V", "Sb", "Sb", "Sb", "Sb", "Sb", "Sb", "Sb", "Sb", "V", "V", "V", "V", "Sb", "Sb", "Sb", "Sb", "Sb", "Sb", "Sb", "Sb", "V", "V", "V", "V", "Sb", "Sb", "Sb", "Sb", "Sb", "Sb", "Sb", "Sb", "V", "V", "V", "V", "Sb", "Sb", "Sb", "Sb"], "cartesian_positions_angstrom": [[-15.857, 2.179, -17.077], [-0.795, 3.641, -17.08], [-5.834, 5.07, -17.035], [-10.849, 0.88, -17.011], [-3.546, 3.53, -16.748], [-8.526, 5.062, -16.73], [-18.578, 2.127, -16.672], [-13.549, 0.69, -16.676], [-12.822, 3.694, -16.119], [-2.757, 0.836, -16.119], [-7.755, 2.323, -16.119], [-17.812, 5.035, -16.07], [-10.189, 3.817, -14.988], [-0.171, 0.837, -14.767], [-14.472, 2.034, -14.723], [-4.481, 5.016, -14.702], [-19.562, 3.587, -14.615], [-9.601, 1.014, -14.604], [-15.334, 4.961, -14.562], [-5.308, 2.181, -14.54], [-2.226, 3.483, -14.388], [-17.207, 1.993, -14.244], [-7.317, 5.38, -14.059], [-12.244, 0.646, -13.991], [-10.014, 2.497, -12.336], [-14.084, 2.731, -12.246], [-0.064, 4.366, -12.18], [-12.054, 4.164, -12.132], [-4.161, 4.565, -12.125], [-18.034, 3.062, -11.946], [-15.937, 4.358, -11.942], [-8.062, 3.99, -11.947], [-5.913, 2.836, -11.928], [-2.176, 3.097, -11.739], [-13.955, 1.46, -10.111], [-20.037, 0.06, -10.128], [-10.057, 1.366, -10.098], [-12.026, 5.588, -10.084], [-8.066, 5.601, -10.059], [-18.035, 1.473, -10.051], [-15.989, 0.122, -10.0], [-6.058, 1.361, -9.99], [-2.036, 1.398, -10.007], [-4.054, 5.695, -9.974], [-10.045, 2.791, -8.066], [-20.059, 4.302, -8.078], [-14.019, 2.831, -8.057], [-16.026, 4.282, -8.048], [-6.054, 2.83, -8.022], [-18.054, 2.869, -8.03], [-12.026, 4.25, -8.028], [-1.987, 2.842, -8.022], [-8.059, 4.245, -8.017], [-4.022, 4.227, -8.015], [-14.047, 1.419, -6.02], [-10.033, 1.419, -6.02], [-6.02, 1.419, -6.02], [-2.007, 1.419, -6.02], [-18.06, 1.419, -6.02], [-12.04, 0.0, -6.02], [-8.027, 0.0, -6.02], [-4.013, 0.0, -6.02], [0.0, 0.0, -6.02], [-16.053, 0.0, -6.02], [-12.04, 4.257, -4.013], [-8.027, 4.257, -4.013], [-4.013, 4.257, -4.013], [0.0, 4.257, -4.013], [-16.053, 4.257, -4.013], [-10.033, 2.838, -4.013], [-6.02, 2.838, -4.013], [-2.007, 2.838, -4.013], [-18.06, 2.838, -4.013], [-14.047, 2.838, -4.013], [-10.033, 1.419, -2.007], [-6.02, 1.419, -2.007], [-2.007, 1.419, -2.007], [-18.06, 1.419, -2.007], [-14.047, 1.419, -2.007], [-8.027, 0.0, -2.007], [-4.013, 0.0, -2.007], [0.0, 0.0, -2.007], [-16.053, 0.0, -2.007], [-12.04, 0.0, -2.007], [-8.027, 4.257, 0.0], [-4.013, 4.257, 0.0], [0.0, 4.257, 0.0], [-16.053, 4.257, 0.0], [-12.04, 4.257, 0.0], [-6.02, 2.838, 0.0], [-2.007, 2.838, 0.0], [-18.06, 2.838, 0.0], [-14.047, 2.838, 0.0], [-10.033, 2.838, 0.0], [-6.02, 1.419, 2.007], [-2.007, 1.419, 2.007], [-18.06, 1.419, 2.007], [-14.047, 1.419, 2.007], [-10.033, 1.419, 2.007], [-4.013, 0.0, 2.007], [0.0, 0.0, 2.007], [-16.053, 0.0, 2.007], [-12.04, 0.0, 2.007], [-8.027, 0.0, 2.007], [-4.013, 4.257, 4.013], [0.0, 4.257, 4.013], [-16.053, 4.257, 4.013], [-12.04, 4.257, 4.013], [-8.027, 4.257, 4.013], [-2.007, 2.838, 4.013], [-18.06, 2.838, 4.013], [-14.047, 2.838, 4.013], [-10.033, 2.838, 4.013], [-6.02, 2.838, 4.013], [-2.007, 1.419, 6.02], [-18.06, 1.419, 6.02], [-14.047, 1.419, 6.02], [-10.033, 1.419, 6.02], [-6.02, 1.419, 6.02], [0.0, 0.0, 6.02], [-16.053, 0.0, 6.02], [-12.04, 0.0, 6.02], [-8.027, 0.0, 6.02], [-4.013, 0.0, 6.02], [-10.015, 2.879, 7.951], [0.014, 4.236, 8.004], [-12.063, 4.234, 8.014], [-14.069, 2.826, 8.021], [-16.065, 4.263, 8.045], [-18.043, 2.814, 8.045], [-2.029, 2.861, 8.053], [-7.986, 4.279, 8.069], [-4.045, 4.295, 8.07], [-6.021, 2.801, 8.115], [-10.054, 1.352, 9.823], [-20.038, 0.078, 9.932], [-14.052, 1.362, 9.989], [-12.061, 5.618, 10.033], [-1.99, 1.447, 10.074], [-4.017, 0.073, 10.085], [-16.027, 5.62, 10.111], [-17.991, 1.446, 10.101], [-8.015, 5.657, 10.141], [-6.048, 1.493, 10.275], [-10.248, 2.802, 11.732], [-0.096, 4.306, 11.871], [-14.167, 2.772, 11.965], [-3.934, 4.214, 11.98], [-18.008, 3.032, 12.039], [-12.205, 4.27, 12.138], [-2.007, 2.654, 12.234], [-15.976, 4.416, 12.301], [-8.314, 4.28, 12.262], [-6.021, 2.964, 12.376], [-10.283, 0.6, 13.218], [-19.994, 2.985, 14.025], [-0.025, 0.178, 14.137], [-17.598, 1.562, 14.254], [-12.964, 2.08, 14.327], [-2.951, 4.991, 14.359], [-7.686, 0.672, 14.392], [-7.083, 3.551, 14.658], [-12.071, 4.949, 14.747], [-1.993, 2.065, 14.752], [-14.745, 4.971, 14.954], [-4.705, 2.145, 15.04], [-9.729, 3.551, 15.169], [-5.405, 5.138, 16.332], [-15.424, 2.489, 16.478], [-10.458, 0.972, 16.486], [-0.458, 3.53, 16.514], [-3.101, 3.649, 16.889], [-13.22, 0.916, 16.903], [-8.146, 5.134, 16.914], [-18.16, 2.382, 16.919], [-17.504, 5.134, 17.038], [-7.375, 2.281, 17.206], [-2.306, 0.752, 17.193], [-12.428, 3.778, 17.23], [-19.83, 0.789, 18.485], [-14.976, 5.199, 18.499], [-9.876, 3.772, 18.578], [-4.838, 2.291, 18.534], [-4.087, 5.189, 18.951], [-19.151, 3.74, 18.952], [-14.123, 2.436, 18.992], [-9.109, 0.946, 18.978], [-1.799, 3.682, 19.382], [-16.824, 2.315, 19.34], [-11.835, 0.907, 19.335], [-6.788, 5.132, 19.325], [-2.447, 1.147, 20.711], [-17.5, 5.418, 20.711], [-12.502, 4.032, 20.716], [-7.468, 2.6, 20.72], [-5.157, 1.106, 21.092], [-0.147, 5.348, 21.092], [-15.202, 3.956, 21.115], [-10.198, 2.542, 21.103], [-4.414, 3.97, 21.483], [-19.459, 2.539, 21.48], [-14.448, 1.127, 21.473], [-9.438, 5.418, 21.486], [-1.895, 4.048, 22.846], [-16.939, 2.61, 22.844], [-11.929, 1.207, 22.85], [-6.911, 5.494, 22.821], [-6.166, 2.67, 23.248], [-1.136, 1.173, 23.197], [-16.196, 5.45, 23.244], [-11.178, 4.013, 23.179], [-3.868, 1.136, 23.635], [-18.902, 5.392, 23.624], [-13.896, 3.971, 23.663], [-8.872, 2.596, 23.616]]}, "structure_relaxed_in_r2scan": {"lattice_angstrom": [[0.0, 5.676, 0.0], [-20.067, 0.0, 0.0], [1.377, -0.928, 41.918]], "species": ["Sb", "Sb", "Sb", "Sb", "V", "V", "V", "V", "Sb", "Sb", "Sb", "Sb", "Sb", "Sb", "V", "V", "V", "V", "Sb", "Sb", "Sb", "Sb", "Sb", "Sb", "Ge", "Ge", "Ge", "Ge", "Ge", "Ge", "Ge", "Ge", "Ge", "Ge", "Ge", "Ge", "Ge", "Ge", "Ge", "Ge", "Ge", "Ge", "Ge", "Ge", "Ge", "Ge", "Ge", "Ge", "Ge", "Ge", "Ge", "Ge", "Ge", "Ge", "Ge", "Ge", "Ge", "Ge", "Ge", "Ge", "Ge", "Ge", "Ge", "Ge", "Ge", "Ge", "Ge", "Ge", "Ge", "Ge", "Ge", "Ge", "Ge", "Ge", "Ge", "Ge", "Ge", "Ge", "Ge", "Ge", "Ge", "Ge", "Ge", "Ge", "Ge", "Ge", "Ge", "Ge", "Ge", "Ge", "Ge", "Ge", "Ge", "Ge", "Ge", "Ge", "Ge", "Ge", "Ge", "Ge", "Ge", "Ge", "Ge", "Ge", "Ge", "Ge", "Ge", "Ge", "Ge", "Ge", "Ge", "Ge", "Ge", "Ge", "Ge", "Ge", "Ge", "Ge", "Ge", "Ge", "Ge", "Ge", "Ge", "Ge", "Ge", "Ge", "Ge", "Ge", "Ge", "Ge", "Ge", "Ge", "Ge", "Ge", "Ge", "Ge", "Ge", "Ge", "Ge", "Ge", "Ge", "Ge", "Ge", "Ge", "Ge", "Ge", "Ge", "Ge", "Ge", "Ge", "Ge", "Ge", "Ge", "Ge", "Sb", "V", "Sb", "Sb", "Sb", "Sb", "Sb", "V", "V", "V", "Sb", "Sb", "Sb", "Sb", "Sb", "Sb", "Sb", "V", "V", "V", "V", "Sb", "Sb", "Sb", "Sb", "Sb", "Sb", "Sb", "Sb", "V", "V", "V", "V", "Sb", "Sb", "Sb", "Sb", "Sb", "Sb", "Sb", "Sb", "V", "V", "V", "V", "Sb", "Sb", "Sb", "Sb", "Sb", "Sb", "Sb", "Sb", "V", "V", "V", "V", "Sb", "Sb", "Sb", "Sb"], "cartesian_positions_angstrom": [[-15.857, 2.175, -17.043], [-0.826, 3.633, -17.055], [-5.847, 5.077, -17.034], [-10.855, 0.854, -17.052], [-3.563, 3.519, -16.732], [-8.531, 5.054, -16.74], [-18.586, 2.115, -16.65], [-13.536, 0.647, -16.689], [-12.807, 3.624, -16.099], [-2.778, 0.8, -16.117], [-7.74, 2.318, -16.105], [-17.825, 5.017, -15.973], [-10.146, 3.771, -14.97], [-0.182, 0.807, -14.732], [-14.478, 2.002, -14.679], [-4.518, 5.002, -14.7], [-19.598, 3.529, -14.574], [-9.628, 0.894, -14.663], [-15.296, 4.923, -14.559], [-5.275, 2.152, -14.545], [-2.24, 3.503, -14.35], [-17.218, 2.003, -14.219], [-7.326, 5.363, -14.057], [-12.245, 0.598, -13.998], [-9.981, 2.459, -12.33], [-14.092, 2.72, -12.218], [-0.101, 4.319, -12.119], [-12.041, 4.129, -12.089], [-4.184, 4.586, -12.101], [-18.045, 3.08, -11.917], [-15.941, 4.346, -11.918], [-8.057, 3.984, -11.913], [-5.903, 2.828, -11.91], [-2.232, 3.055, -11.734], [-13.957, 1.446, -10.083], [-20.045, 0.049, -10.098], [-10.052, 1.375, -10.069], [-12.017, 5.584, -10.065], [-8.055, 5.608, -10.045], [-18.053, 1.471, -10.034], [-16.006, 0.121, -9.986], [-6.053, 1.365, -9.969], [-2.051, 1.382, -9.978], [-4.062, 5.679, -9.941], [-10.04, 2.801, -8.049], [-20.066, 4.29, -8.059], [-14.021, 2.833, -8.048], [-16.033, 4.27, -8.038], [-6.06, 2.84, -8.01], [-18.061, 2.877, -8.023], [-12.028, 4.241, -8.015], [-1.99, 2.845, -8.009], [-8.058, 4.247, -8.009], [-4.024, 4.214, -8.001], [-14.047, 1.419, -6.02], [-10.033, 1.419, -6.02], [-6.02, 1.419, -6.02], [-2.007, 1.419, -6.02], [-18.06, 1.419, -6.02], [-12.04, 0.0, -6.02], [-8.027, 0.0, -6.02], [-4.013, 0.0, -6.02], [0.0, 0.0, -6.02], [-16.053, 0.0, -6.02], [-12.04, 4.257, -4.013], [-8.027, 4.257, -4.013], [-4.013, 4.257, -4.013], [0.0, 4.257, -4.013], [-16.053, 4.257, -4.013], [-10.033, 2.838, -4.013], [-6.02, 2.838, -4.013], [-2.007, 2.838, -4.013], [-18.06, 2.838, -4.013], [-14.047, 2.838, -4.013], [-10.033, 1.419, -2.007], [-6.02, 1.419, -2.007], [-2.007, 1.419, -2.007], [-18.06, 1.419, -2.007], [-14.047, 1.419, -2.007], [-8.027, 0.0, -2.007], [-4.013, 0.0, -2.007], [0.0, 0.0, -2.007], [-16.053, 0.0, -2.007], [-12.04, 0.0, -2.007], [-8.027, 4.257, 0.0], [-4.013, 4.257, 0.0], [0.0, 4.257, 0.0], [-16.053, 4.257, 0.0], [-12.04, 4.257, 0.0], [-6.02, 2.838, 0.0], [-2.007, 2.838, 0.0], [-18.06, 2.838, 0.0], [-14.047, 2.838, 0.0], [-10.033, 2.838, 0.0], [-6.02, 1.419, 2.007], [-2.007, 1.419, 2.007], [-18.06, 1.419, 2.007], [-14.047, 1.419, 2.007], [-10.033, 1.419, 2.007], [-4.013, 0.0, 2.007], [0.0, 0.0, 2.007], [-16.053, 0.0, 2.007], [-12.04, 0.0, 2.007], [-8.027, 0.0, 2.007], [-4.013, 4.257, 4.013], [0.0, 4.257, 4.013], [-16.053, 4.257, 4.013], [-12.04, 4.257, 4.013], [-8.027, 4.257, 4.013], [-2.007, 2.838, 4.013], [-18.06, 2.838, 4.013], [-14.047, 2.838, 4.013], [-10.033, 2.838, 4.013], [-6.02, 2.838, 4.013], [-2.007, 1.419, 6.02], [-18.06, 1.419, 6.02], [-14.047, 1.419, 6.02], [-10.033, 1.419, 6.02], [-6.02, 1.419, 6.02], [0.0, 0.0, 6.02], [-16.053, 0.0, 6.02], [-12.04, 0.0, 6.02], [-8.027, 0.0, 6.02], [-4.013, 0.0, 6.02], [-10.016, 2.867, 7.958], [0.02, 4.223, 7.972], [-12.061, 4.224, 8.014], [-14.071, 2.824, 8.022], [-16.062, 4.264, 8.042], [-18.035, 2.818, 8.034], [-2.031, 2.883, 8.03], [-7.997, 4.277, 8.068], [-4.051, 4.302, 8.06], [-6.027, 2.82, 8.1], [-10.054, 1.354, 9.856], [-20.039, 0.09, 9.854], [-14.061, 1.351, 9.984], [-12.058, 5.616, 10.021], [-1.969, 1.473, 10.035], [-4.007, 0.115, 10.045], [-16.045, 5.618, 10.104], [-18.004, 1.454, 10.091], [-8.008, 5.655, 10.143], [-6.054, 1.504, 10.247], [-10.275, 2.849, 11.738], [-0.099, 4.361, 11.791], [-14.178, 2.801, 11.93], [-3.908, 4.236, 11.914], [-18.056, 3.008, 12.033], [-12.244, 4.31, 12.151], [-2.004, 2.699, 12.171], [-16.026, 4.394, 12.285], [-8.301, 4.26, 12.253], [-5.994, 3.017, 12.304], [-10.338, 0.642, 13.216], [-20.059, 3.053, 13.941], [-0.105, 0.242, 14.019], [-17.675, 1.59, 14.292], [-13.034, 2.108, 14.335], [-2.935, 4.922, 14.313], [-7.737, 0.683, 14.364], [-7.17, 3.594, 14.693], [-12.142, 4.98, 14.765], [-2.07, 2.086, 14.735], [-14.836, 4.979, 14.955], [-4.757, 2.161, 14.977], [-9.802, 3.604, 15.181], [-5.391, 5.149, 16.252], [-15.427, 2.467, 16.459], [-10.45, 0.984, 16.448], [-0.429, 3.546, 16.449], [-3.117, 3.607, 16.857], [-13.201, 0.87, 16.882], [-8.131, 5.118, 16.876], [-18.156, 2.367, 16.961], [-17.549, 5.105, 17.092], [-7.388, 2.232, 17.186], [-2.316, 0.748, 17.154], [-12.468, 3.769, 17.218], [-19.864, 0.841, 18.498], [-14.977, 5.192, 18.495], [-9.885, 3.752, 18.529], [-4.841, 2.286, 18.501], [-4.09, 5.148, 18.891], [-19.16, 3.732, 18.994], [-14.135, 2.408, 18.987], [-9.111, 0.93, 18.97], [-1.814, 3.657, 19.346], [-16.834, 2.28, 19.364], [-11.849, 0.86, 19.328], [-6.789, 5.081, 19.294], [-2.416, 1.108, 20.667], [-17.472, 5.376, 20.684], [-12.471, 3.986, 20.681], [-7.443, 2.552, 20.652], [-5.126, 1.034, 21.03], [-0.124, 5.31, 21.086], [-15.168, 3.893, 21.104], [-10.17, 2.462, 21.038], [-4.385, 3.9, 21.418], [-19.429, 2.476, 21.46], [-14.422, 1.044, 21.449], [-9.41, 5.348, 21.422], [-1.872, 3.985, 22.8], [-16.909, 2.518, 22.834], [-11.907, 1.138, 22.817], [-6.879, 5.391, 22.761], [-6.122, 2.557, 23.145], [-1.108, 1.109, 23.156], [-16.158, 5.346, 23.201], [-11.145, 3.938, 23.14], [-3.845, 1.036, 23.581], [-18.874, 5.286, 23.624], [-13.865, 3.863, 23.644], [-8.844, 2.48, 23.565]]}}, {"contact_face": "(110)", "contact_strains_percent": [6.6, 3.1], "area_angstrom2": 113.9, "formula": "Ge124Sb59V24", "electron_barrier_eV": 0.47, "hole_barrier_eV": 0.19, "interface_energy_J_per_m2": 0.75, "rough_electron_barriers_at_the_semiconductors_upper_and_lower_faces_from_the_field_in_its_middle_eV": [0.58, 0.36], "k_mesh": [6, 2, 1], "largest_force_eV_per_angstrom": 0.078, "relaxation_settled": true, "thickest_mixed_layer_angstrom": 0.0, "contact_atoms": 83, "contact_atoms_over_3.6_angstrom_from_the_semiconductors": 66, "structure_from_the_learned_potential": {"lattice_angstrom": [[0.0, 5.676, 0.0], [-20.067, 0.0, 0.0], [5.476, -1.077, 42.167]], "species": ["Sb", "Sb", "Sb", "Sb", "V", "V", "V", "V", "V", "V", "V", "V", "Sb", "Sb", "Sb", "Sb", "Sb", "Sb", "Sb", "Sb", "Sb", "Sb", "Sb", "Ge", "Ge", "Ge", "Ge", "Ge", "Ge", "Ge", "Ge", "Ge", "Ge", "Ge", "Ge", "Ge", "Ge", "Ge", "Ge", "Ge", "Ge", "Ge", "Ge", "Ge", "Ge", "Ge", "Ge", "Ge", "Ge", "Ge", "Ge", "Ge", "Ge", "Ge", "Ge", "Ge", "Ge", "Ge", "Ge", "Ge", "Ge", "Ge", "Ge", "Ge", "Ge", "Ge", "Ge", "Ge", "Ge", "Ge", "Ge", "Ge", "Ge", "Ge", "Ge", "Ge", "Ge", "Ge", "Ge", "Ge", "Ge", "Ge", "Ge", "Ge", "Ge", "Ge", "Ge", "Ge", "Ge", "Ge", "Ge", "Ge", "Ge", "Ge", "Ge", "Ge", "Ge", "Ge", "Ge", "Ge", "Ge", "Ge", "Ge", "Ge", "Ge", "Ge", "Ge", "Ge", "Ge", "Ge", "Ge", "Ge", "Ge", "Ge", "Ge", "Ge", "Ge", "Ge", "Ge", "Ge", "Ge", "Ge", "Ge", "Ge", "Ge", "Ge", "Ge", "Ge", "Ge", "Ge", "Ge", "Ge", "Ge", "Ge", "Ge", "Ge", "Ge", "Ge", "Ge", "Ge", "Ge", "Ge", "Ge", "Ge", "Ge", "Ge", "Ge", "Sb", "Sb", "Sb", "Sb", "Sb", "Sb", "Sb", "Sb", "Sb", "Sb", "Sb", "Sb", "Sb", "Sb", "Sb", "Sb", "V", "V", "V", "V", "V", "V", "V", "V", "Sb", "Sb", "Sb", "Sb", "Sb", "Sb", "Sb", "Sb", "Sb", "Sb", "Sb", "Sb", "Sb", "Sb", "Sb", "Sb", "V", "V", "V", "V", "V", "V", "V", "V", "Sb", "Sb", "Sb", "Sb", "Sb", "Sb", "Sb", "Sb", "Sb", "Sb", "Sb", "Sb"], "cartesian_positions_angstrom": [[-18.03, 0.366, -17.377], [-13.364, 3.131, -17.245], [-7.635, 0.706, -17.157], [-2.771, 3.354, -17.221], [-0.377, 4.742, -16.732], [-2.851, 0.494, -16.607], [-13.53, 0.308, -16.456], [-18.181, 3.292, -16.45], [-5.046, 1.847, -16.404], [-15.652, 1.675, -16.398], [-7.588, 3.543, -16.231], [-9.83, 5.01, -16.146], [-0.578, 1.837, -15.59], [-4.983, 4.518, -15.431], [-15.734, 4.472, -15.388], [-9.864, 2.313, -15.114], [-12.09, 4.641, -14.604], [-19.237, 5.012, -14.427], [-13.658, 1.915, -14.36], [-17.472, 1.656, -14.312], [-6.578, 1.861, -14.21], [-8.184, 5.179, -14.106], [-3.199, 1.143, -14.051], [-4.052, 4.546, -12.318], [-15.969, 4.399, -12.321], [-2.151, 2.916, -12.217], [-10.054, 2.682, -12.201], [-20.029, 4.094, -12.072], [-5.985, 2.996, -11.888], [-17.88, 2.857, -11.95], [-12.01, 4.179, -11.962], [-14.084, 2.852, -11.883], [-8.132, 4.14, -11.727], [-2.042, 1.501, -10.137], [-0.018, 0.03, -10.157], [-3.988, 5.674, -10.092], [-16.026, 5.579, -10.104], [-5.978, 1.42, -10.007], [-10.062, 1.434, -10.065], [-17.997, 1.349, -10.032], [-8.046, 0.079, -9.935], [-12.027, 5.674, -10.02], [-14.066, 1.348, -9.977], [-0.005, 4.296, -8.088], [-1.993, 2.84, -8.052], [-3.989, 4.275, -8.051], [-18.077, 2.822, -8.047], [-5.998, 2.852, -8.016], [-16.063, 4.237, -8.038], [-10.038, 2.842, -8.039], [-14.054, 2.825, -8.017], [-8.021, 4.259, -8.001], [-12.045, 4.251, -8.022], [-14.047, 1.419, -6.02], [-10.033, 1.419, -6.02], [-6.02, 1.419, -6.02], [-2.007, 1.419, -6.02], [-18.06, 1.419, -6.02], [-12.04, 0.0, -6.02], [-8.027, 0.0, -6.02], [-4.013, 0.0, -6.02], [0.0, 0.0, -6.02], [-16.053, 0.0, -6.02], [-12.04, 4.257, -4.013], [-8.027, 4.257, -4.013], [-4.013, 4.257, -4.013], [0.0, 4.257, -4.013], [-16.053, 4.257, -4.013], [-10.033, 2.838, -4.013], [-6.02, 2.838, -4.013], [-2.007, 2.838, -4.013], [-18.06, 2.838, -4.013], [-14.047, 2.838, -4.013], [-10.033, 1.419, -2.007], [-6.02, 1.419, -2.007], [-2.007, 1.419, -2.007], [-18.06, 1.419, -2.007], [-14.047, 1.419, -2.007], [-8.027, 0.0, -2.007], [-4.013, 0.0, -2.007], [0.0, 0.0, -2.007], [-16.053, 0.0, -2.007], [-12.04, 0.0, -2.007], [-8.027, 4.257, 0.0], [-4.013, 4.257, 0.0], [0.0, 4.257, 0.0], [-16.053, 4.257, 0.0], [-12.04, 4.257, 0.0], [-6.02, 2.838, 0.0], [-2.007, 2.838, 0.0], [-18.06, 2.838, 0.0], [-14.047, 2.838, 0.0], [-10.033, 2.838, 0.0], [-6.02, 1.419, 2.007], [-2.007, 1.419, 2.007], [-18.06, 1.419, 2.007], [-14.047, 1.419, 2.007], [-10.033, 1.419, 2.007], [-4.013, 0.0, 2.007], [0.0, 0.0, 2.007], [-16.053, 0.0, 2.007], [-12.04, 0.0, 2.007], [-8.027, 0.0, 2.007], [-4.013, 4.257, 4.013], [0.0, 4.257, 4.013], [-16.053, 4.257, 4.013], [-12.04, 4.257, 4.013], [-8.027, 4.257, 4.013], [-2.007, 2.838, 4.013], [-18.06, 2.838, 4.013], [-14.047, 2.838, 4.013], [-10.033, 2.838, 4.013], [-6.02, 2.838, 4.013], [-2.007, 1.419, 6.02], [-18.06, 1.419, 6.02], [-14.047, 1.419, 6.02], [-10.033, 1.419, 6.02], [-6.02, 1.419, 6.02], [0.0, 0.0, 6.02], [-16.053, 0.0, 6.02], [-12.04, 0.0, 6.02], [-8.027, 0.0, 6.02], [-4.013, 0.0, 6.02], [-0.041, 4.218, 7.94], [-10.0, 2.872, 7.954], [-7.982, 4.237, 7.998], [-2.061, 2.861, 7.989], [-16.066, 4.228, 8.033], [-14.022, 2.855, 8.044], [-12.002, 4.311, 8.076], [-18.099, 2.795, 8.053], [-4.037, 4.342, 8.186], [-6.01, 2.746, 8.197], [-0.161, 5.529, 9.973], [-9.88, 1.567, 9.998], [-11.941, 0.169, 10.064], [-18.165, 1.234, 10.002], [-16.072, 5.662, 10.037], [-14.042, 1.422, 10.058], [-8.165, 5.459, 10.117], [-1.877, 1.637, 10.099], [-3.914, 0.12, 10.368], [-6.14, 1.323, 10.407], [-0.783, 3.581, 11.513], [-9.251, 3.514, 11.538], [-16.161, 4.133, 11.961], [-13.978, 2.952, 11.984], [-11.765, 4.523, 12.375], [-18.336, 2.531, 12.303], [-2.93, 4.748, 12.792], [-7.064, 2.493, 12.853], [-5.926, 4.965, 14.337], [-4.004, 2.362, 14.333], [-0.886, 2.297, 14.568], [-9.13, 4.964, 14.597], [-10.646, 1.913, 14.569], [-19.47, 5.095, 14.454], [-14.322, 1.932, 14.429], [-16.058, 5.219, 14.412], [-12.908, 4.694, 15.594], [-17.786, 2.372, 15.668], [-7.476, 2.257, 15.917], [-2.512, 5.202, 15.869], [-2.541, 2.339, 16.798], [-17.715, 5.118, 16.638], [-12.589, 1.971, 16.53], [-7.38, 5.101, 16.775], [-4.857, 3.671, 16.723], [-0.004, 0.815, 16.772], [-15.269, 3.536, 16.482], [-9.687, 0.677, 16.857], [-4.962, 0.877, 17.509], [-0.03, 3.683, 17.53], [-15.156, 0.747, 17.371], [-10.115, 3.538, 17.438], [-1.701, 0.786, 19.009], [-16.8, 3.518, 18.824], [-11.779, 0.549, 18.757], [-6.642, 3.587, 19.034], [-3.246, 3.839, 19.073], [-18.338, 0.925, 18.94], [-13.343, 3.575, 18.756], [-8.163, 0.769, 19.135], [0.061, 3.697, 20.407], [-15.053, 0.758, 20.236], [-10.204, 3.445, 20.332], [-4.884, 0.953, 20.525], [0.029, 0.88, 21.243], [-15.114, 3.607, 21.062], [-10.223, 0.691, 21.141], [-4.927, 3.815, 21.365], [-2.332, 2.287, 21.327], [-17.482, 5.039, 21.116], [-12.561, 2.017, 21.07], [-7.144, 5.047, 21.387], [-2.423, 5.198, 22.156], [-17.514, 2.25, 21.993], [-12.596, 4.891, 21.889], [-7.522, 2.214, 22.082], [-19.158, 4.999, 23.408], [-14.228, 2.052, 23.298], [-9.348, 4.868, 23.336], [-4.137, 2.328, 23.696], [-0.623, 2.418, 23.553], [-15.786, 5.17, 23.294], [-10.894, 2.178, 23.454], [-5.699, 5.203, 23.832]]}, "structure_relaxed_in_r2scan": {"lattice_angstrom": [[0.0, 5.676, 0.0], [-20.067, 0.0, 0.0], [5.69, -1.101, 41.969]], "species": ["Sb", "Sb", "Sb", "Sb", "V", "V", "V", "V", "V", "V", "V", "V", "Sb", "Sb", "Sb", "Sb", "Sb", "Sb", "Sb", "Sb", "Sb", "Sb", "Sb", "Ge", "Ge", "Ge", "Ge", "Ge", "Ge", "Ge", "Ge", "Ge", "Ge", "Ge", "Ge", "Ge", "Ge", "Ge", "Ge", "Ge", "Ge", "Ge", "Ge", "Ge", "Ge", "Ge", "Ge", "Ge", "Ge", "Ge", "Ge", "Ge", "Ge", "Ge", "Ge", "Ge", "Ge", "Ge", "Ge", "Ge", "Ge", "Ge", "Ge", "Ge", "Ge", "Ge", "Ge", "Ge", "Ge", "Ge", "Ge", "Ge", "Ge", "Ge", "Ge", "Ge", "Ge", "Ge", "Ge", "Ge", "Ge", "Ge", "Ge", "Ge", "Ge", "Ge", "Ge", "Ge", "Ge", "Ge", "Ge", "Ge", "Ge", "Ge", "Ge", "Ge", "Ge", "Ge", "Ge", "Ge", "Ge", "Ge", "Ge", "Ge", "Ge", "Ge", "Ge", "Ge", "Ge", "Ge", "Ge", "Ge", "Ge", "Ge", "Ge", "Ge", "Ge", "Ge", "Ge", "Ge", "Ge", "Ge", "Ge", "Ge", "Ge", "Ge", "Ge", "Ge", "Ge", "Ge", "Ge", "Ge", "Ge", "Ge", "Ge", "Ge", "Ge", "Ge", "Ge", "Ge", "Ge", "Ge", "Ge", "Ge", "Ge", "Ge", "Ge", "Sb", "Sb", "Sb", "Sb", "Sb", "Sb", "Sb", "Sb", "Sb", "Sb", "Sb", "Sb", "Sb", "Sb", "Sb", "Sb", "V", "V", "V", "V", "V", "V", "V", "V", "Sb", "Sb", "Sb", "Sb", "Sb", "Sb", "Sb", "Sb", "Sb", "Sb", "Sb", "Sb", "Sb", "Sb", "Sb", "Sb", "V", "V", "V", "V", "V", "V", "V", "V", "Sb", "Sb", "Sb", "Sb", "Sb", "Sb", "Sb", "Sb", "Sb", "Sb", "Sb", "Sb"], "cartesian_positions_angstrom": [[-18.11, 0.423, -17.358], [-13.484, 3.226, -17.228], [-7.549, 0.663, -16.986], [-2.77, 3.359, -17.018], [-0.438, 4.815, -16.664], [-2.782, 0.489, -16.482], [-13.509, 0.41, -16.553], [-18.12, 3.323, -16.477], [-5.062, 1.884, -16.266], [-15.764, 1.776, -16.382], [-7.509, 3.524, -16.117], [-9.774, 5.051, -15.982], [-0.482, 1.889, -15.465], [-4.98, 4.537, -15.291], [-15.77, 4.6, -15.442], [-9.826, 2.332, -15.0], [-12.129, 4.689, -14.631], [-19.178, 4.944, -14.421], [-13.701, 1.98, -14.405], [-17.544, 1.679, -14.28], [-6.566, 1.879, -14.069], [-8.104, 5.158, -13.994], [-3.188, 1.154, -13.947], [-4.048, 4.558, -12.286], [-15.964, 4.431, -12.316], [-2.142, 2.929, -12.194], [-10.05, 2.728, -12.158], [-20.007, 4.11, -12.046], [-5.963, 3.0, -11.768], [-17.866, 2.88, -11.904], [-12.036, 4.192, -11.983], [-14.09, 2.862, -11.899], [-8.109, 4.123, -11.629], [-2.046, 1.502, -10.117], [-0.019, 0.041, -10.134], [-3.987, 5.671, -10.053], [-16.025, 5.593, -10.084], [-5.971, 1.4, -9.934], [-10.077, 1.43, -10.056], [-17.997, 1.349, -10.013], [-8.053, 0.098, -9.894], [-12.044, 5.671, -10.029], [-14.069, 1.364, -9.986], [-0.004, 4.295, -8.078], [-1.984, 2.838, -8.042], [-3.984, 4.262, -8.034], [-18.072, 2.833, -8.039], [-6.002, 2.869, -7.986], [-16.055, 4.231, -8.036], [-10.055, 2.847, -8.037], [-14.05, 2.827, -8.015], [-8.036, 4.251, -7.986], [-12.053, 4.256, -8.023], [-14.047, 1.419, -6.02], [-10.033, 1.419, -6.02], [-6.02, 1.419, -6.02], [-2.007, 1.419, -6.02], [-18.06, 1.419, -6.02], [-12.04, 0.0, -6.02], [-8.027, 0.0, -6.02], [-4.013, 0.0, -6.02], [0.0, 0.0, -6.02], [-16.053, 0.0, -6.02], [-12.04, 4.257, -4.013], [-8.027, 4.257, -4.013], [-4.013, 4.257, -4.013], [0.0, 4.257, -4.013], [-16.053, 4.257, -4.013], [-10.033, 2.838, -4.013], [-6.02, 2.838, -4.013], [-2.007, 2.838, -4.013], [-18.06, 2.838, -4.013], [-14.047, 2.838, -4.013], [-10.033, 1.419, -2.007], [-6.02, 1.419, -2.007], [-2.007, 1.419, -2.007], [-18.06, 1.419, -2.007], [-14.047, 1.419, -2.007], [-8.027, 0.0, -2.007], [-4.013, 0.0, -2.007], [0.0, 0.0, -2.007], [-16.053, 0.0, -2.007], [-12.04, 0.0, -2.007], [-8.027, 4.257, 0.0], [-4.013, 4.257, 0.0], [0.0, 4.257, 0.0], [-16.053, 4.257, 0.0], [-12.04, 4.257, 0.0], [-6.02, 2.838, 0.0], [-2.007, 2.838, 0.0], [-18.06, 2.838, 0.0], [-14.047, 2.838, 0.0], [-10.033, 2.838, 0.0], [-6.02, 1.419, 2.007], [-2.007, 1.419, 2.007], [-18.06, 1.419, 2.007], [-14.047, 1.419, 2.007], [-10.033, 1.419, 2.007], [-4.013, 0.0, 2.007], [0.0, 0.0, 2.007], [-16.053, 0.0, 2.007], [-12.04, 0.0, 2.007], [-8.027, 0.0, 2.007], [-4.013, 4.257, 4.013], [0.0, 4.257, 4.013], [-16.053, 4.257, 4.013], [-12.04, 4.257, 4.013], [-8.027, 4.257, 4.013], [-2.007, 2.838, 4.013], [-18.06, 2.838, 4.013], [-14.047, 2.838, 4.013], [-10.033, 2.838, 4.013], [-6.02, 2.838, 4.013], [-2.007, 1.419, 6.02], [-18.06, 1.419, 6.02], [-14.047, 1.419, 6.02], [-10.033, 1.419, 6.02], [-6.02, 1.419, 6.02], [0.0, 0.0, 6.02], [-16.053, 0.0, 6.02], [-12.04, 0.0, 6.02], [-8.027, 0.0, 6.02], [-4.013, 0.0, 6.02], [-0.05, 4.228, 7.933], [-10.0, 2.854, 7.963], [-7.988, 4.239, 7.995], [-2.069, 2.867, 7.974], [-16.066, 4.216, 8.017], [-14.011, 2.863, 8.024], [-11.988, 4.304, 8.072], [-18.11, 2.805, 8.039], [-4.045, 4.34, 8.174], [-6.024, 2.751, 8.19], [-0.172, 5.54, 9.964], [-9.886, 1.557, 10.02], [-11.938, 0.135, 10.086], [-18.174, 1.243, 9.974], [-16.074, 5.696, 9.972], [-14.031, 1.392, 9.996], [-8.183, 5.447, 10.112], [-1.884, 1.644, 10.074], [-3.92, 0.14, 10.343], [-6.17, 1.305, 10.396], [-0.801, 3.575, 11.439], [-9.231, 3.504, 11.522], [-16.145, 4.144, 11.848], [-13.99, 2.929, 11.882], [-11.738, 4.415, 12.385], [-18.365, 2.604, 12.24], [-2.902, 4.73, 12.738], [-6.983, 2.617, 12.788], [-5.753, 5.18, 14.42], [-3.969, 2.372, 14.387], [-0.767, 2.321, 14.506], [-9.06, 5.173, 14.775], [-10.515, 2.218, 14.945], [-19.395, 5.032, 14.42], [-14.473, 1.913, 14.285], [-15.954, 5.111, 14.325], [-12.92, 4.717, 15.512], [-17.72, 2.208, 15.567], [-7.094, 2.294, 15.91], [-2.352, 5.149, 15.8], [-2.373, 2.348, 16.771], [-17.635, 5.045, 16.568], [-12.88, 1.961, 16.361], [-7.083, 5.225, 16.855], [-4.705, 3.784, 16.728], [0.061, 0.838, 16.717], [-15.249, 3.465, 16.447], [-9.367, 0.912, 17.096], [-4.722, 0.954, 17.559], [0.091, 3.676, 17.441], [-15.195, 0.692, 17.28], [-9.427, 3.808, 17.46], [-1.516, 0.772, 18.998], [-16.748, 3.474, 18.752], [-11.83, 0.611, 18.499], [-6.431, 3.689, 19.133], [-3.017, 3.892, 19.042], [-18.241, 0.932, 18.85], [-13.249, 3.604, 18.591], [-7.885, 0.882, 19.36], [0.21, 3.664, 20.342], [-15.005, 0.741, 20.126], [-10.241, 3.379, 20.215], [-4.553, 0.989, 20.514], [0.247, 0.832, 21.191], [-14.986, 3.602, 20.961], [-10.328, 0.662, 20.811], [-4.518, 3.87, 21.401], [-2.153, 2.325, 21.289], [-17.381, 5.068, 21.041], [-12.598, 2.047, 20.887], [-6.782, 5.281, 21.546], [-2.136, 5.183, 22.145], [-17.356, 2.251, 21.974], [-12.558, 4.934, 21.715], [-6.879, 2.509, 22.08], [-18.938, 4.951, 23.385], [-14.091, 2.053, 23.195], [-9.247, 5.011, 23.033], [-3.881, 2.31, 23.715], [-0.383, 2.404, 23.472], [-15.621, 5.196, 23.204], [-10.645, 2.219, 23.198], [-5.29, 5.294, 23.852]]}}], "run_times": ["structure search with the learned potential PET-MAD, 4 runs (200 to 215 atoms): 591 to 986 s each on 16 vCPUs (AMD EPYC, Intel Xeon).", "r²SCAN relaxation in our DFT code, 4 runs (200 to 215 atoms): 513 to 960 s each on 60 vCPUs (AMD EPYC, Intel Xeon).", "r²SCAN single point in our DFT code (212 atoms): 886 s on 60 vCPUs (AMD EPYC).", "r²SCAN single point in our DFT code, 3 runs (200 to 215 atoms): 343 to 518 s each on 60 vCPUs (AMD EPYC, Intel Xeon)."]}